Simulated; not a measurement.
{"formula": "Ni3Pt4B2", "space_group": "C2/m", "property": "plasma frequency and Fermi velocity", "method": {"name": "r²SCAN", "program": "The DFT code and BoltzTraP2 26.3.1", "known_error": "In our tests on 28 metals, its plasma frequencies missed the measured ones by 13% in the median and were mostly too high, most of all in the magnets Fe and FeSn, at 1.7 and 2.6 times the measured."}, "notes": ["BoltzTraP2 interpolated the bands from 3961 irreducible k-points. The sums over the Fermi surface are at 300 K, without spin–orbit coupling. The plasma frequency is Drude's, unscreened. All electrons are taken to have one mean free path λ, which isn't calculated. Correlations that make electrons heavier are left out."], "structure": {"cell": {"a": 13.075, "b": 2.774, "c": 6.825, "beta": 120.45}, "sites": [["Ni", "2a", 0, 0, 0], ["Ni", "4i", 0.084, 0, 0.4686], ["Pt", "4i", 0.2199, 0, 0.2716], ["Pt", "4i", 0.3945, 0, 0.1701], ["B", "4i", 0.4098, 0, 0.7329]], "relaxed_in": "r²SCAN", "starting_structure": "a calculated one from the Alexandria database"}, "values": {"plasma_frequency_eV": 4.57, "rms_fermi_velocity_1e5_m_per_s": 4.3, "resistivity_times_mean_free_path_1e-16_ohm_m2": 10.8, "lowest_plasma_frequency_eV": 4.0, "highest_plasma_frequency_eV": 5.45, "resistivity_times_mean_free_path_along_best_axis_1e-16_ohm_m2": 7.8, "resistivity_times_mean_free_path_along_worst_axis_1e-16_ohm_m2": 13.6}, "ground_state": {"method": "r²SCAN", "program": "dft", "energy_above_hull_meV_per_atom": 110, "magnetic_order": "none"}, "notes_on_the_results": {"notes": ["The plasma frequency is 5.45 eV along b, 4.12 at 6° from the normal to the bc plane and 4.00 at 6° from c, with a root mean square of 4.57. On their own k-mesh, these sums have 0.51 states per eV and atom at the Fermi level.", "The resistivity times λ is 7.80 × 10⁻¹⁶ Ω m² along b, 13.2 at 9° from a and 13.6 at 9° from the normal to the ab plane, with a harmonic mean of 10.8."]}, "run_times": {"this_property": ["r²SCAN single point with band energies, 11 runs (9 atoms, 450 k-points): from 10 s (bands at 205 k-points) to 16 s (bands at 990 k-points) on 16 vCPUs (AMD EPYC), summing to 2.5 min.", "BoltzTraP2, band interpolation and Boltzmann transport, 3 runs (9 atoms, 10 bands): from 6 s (205 irreducible k-points) to 22 s (1,499 irreducible k-points) on 4 vCPUs (Intel Xeon), summing to 40 s.", "BoltzTraP2, band interpolation and Boltzmann transport (9 atoms, 10 bands, 3,961 irreducible k-points): 92 s on 32 vCPUs (AMD EPYC).", "Together these used 91 vCPU-minutes."]}}